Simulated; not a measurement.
{"material": "amorphous SiO₂/largely crystalline HfO₂ with an oxide layer of 50% In and 50% Na", "family": "dipole layers between amorphous silica and largely crystalline hafnia", "design": {"dopant": "Na", "codopant": "In", "share": 50}, "added_cations_1e14_per_cm2": {"In": 3.63, "Na": 3.63}, "method": "Learned potentials made this structure. NEP89 quenched the two films, and PET-MAD relaxed them, and then, with every mass set to 25 u, melted the middle of the stack at 5000 K, held it at 3200 K for 4.5 ps, cooled it to 1400 K in 9 ps and then to 100 K, and relaxed it. r²SCAN at 500 eV (PAW, Γ point, dipole correction) then relaxed it for up to 12 steps, towards 0.12 eV/Å. Atoms tagged 0 stayed where the potentials put them, and those tagged 2 moved as one body. The undoped stacks' and crystalline oxides' values were calculated beforehand in the DFT code, with the same PAW files. A threshold shift is the vacuum step of a blank, which is the same stack with a layer of HfO₂, less this stack's.", "check_against_measurements": "This method missed its check: for six elements, differences between mean shifts were 0.32 V off, where 0.25 was allowed and predicting no change gives 0.44. That supports a large change's direction, and not its size. The other quantities are unchecked. No measured shift was compared for In. No measured shift was compared for Na.", "limits": "There is no silicon channel, gate metal or fixed charge, and the layer was put at the interface by hand. The potentials have no explicit long-range electrostatics. PET-MAD's energies favour large dipoles more than r²SCAN's do, so it probably exaggerates differences between layers. The slab's free faces can set its gap. The melt's height is fixed by an assumed volume for each oxide, which the added thickness mostly repeats.", "note": "This is one small glass. Its step scatters from glass to glass by 0.6 to 1.2 V, depending on the layer, so only the mean of many is a prediction. A state's shares are as the DFT code divides it among the atoms, and another division would give other shares.", "zero_of_the_shifts": "The blank only adds HfO₂ to HfO₂, which should shift nothing, yet its vacuum step lies 0.26 ± 0.05 V from that of the stack with no layer, for an unknown cause. So the zero of these shifts is unsure by about that much, and those from the blank were mostly more negative than the measured ones.", "threshold_shift_of_all_cells_V": {"mean": -0.918, "standard_error": 0.085, "cells": 128, "mean_from_the_stack_with_no_layer": -0.653}, "r2SCAN": {"vacuum_step_hafnia_less_silica_eV": -0.287, "slab_gap_eV": 4.057, "highest_filled_state_shares": {"O": 0.95, "Si": 0.01, "Hf": 0.03, "In": 0.01, "Na": 0.0}, "lowest_empty_state_shares": {"O": 0.56, "Si": 0.02, "Hf": 0.23, "In": 0.17, "Na": 0.02}, "threshold_shift_V": -1.078, "largest_force_left_eV_per_angstrom": 0.082, "dopants": {"In": {"effective_coordination_number": 4.88, "oxygen_bond_angstrom": 2.132, "share_of_its_oxygens_on_Si": 0.43, "share_of_its_oxygens_on_Hf": 0.76}, "Na": {"effective_coordination_number": 4.26, "oxygen_bond_angstrom": 2.406, "share_of_its_oxygens_on_Si": 0.84, "share_of_its_oxygens_on_Hf": 0.16}}, "Si_O_Si_bridges": 40, "oxygens_on_one_Si": 16, "O_O_bonds": 0}, "structure_from_the_learned_potentials": {"cell_angstrom": [10.5, 10.5, 29.0], "elements": "O O O O O Si Si O Si Si Si Si O O O O O O Si O O O Si O Si Si O Si Si O O O O O O Si O O O O Si O O O O Si Si Si O O O Si Si Si O O O O O O O Si O O O Si O O Si Si O O Hf O O O Hf Hf O O O O Hf O O Hf O O Hf O Hf O O O Hf O O O O O Hf Hf O O O O O O O Hf O O O O O O O Hf Hf Hf Hf O O O O O Hf O O Hf Hf O O Hf Hf O O Hf Hf O Hf Hf O O In In Na Na O In Na O O O O O O Na O In", "tags": "0001110111010010110000111011001110100011000101001010110000100111100011111221121121211121112222111222211222222112111211222111222222121121121112211111111111111111", "positions_angstrom": [[0.65, 7.372, 8.857], [7.923, 1.244, 9.086], [8.606, 9.774, 6.073], [1.436, 2.976, 10.742], [1.945, 0.282, 11.892], [7.503, 6.973, 10.275], [7.054, 9.508, 6.516], [7.223, 5.617, 11.087], [8.072, 2.846, 9.452], [6.194, 4.367, 11.281], [3.577, 5.791, 7.448], [5.106, 7.93, 11.79], [9.646, 9.429, 8.381], [1.666, 3.479, 5.521], [6.511, 8.053, 10.943], [0.365, 2.667, 7.619], [10.26, 3.528, 12.696], [4.089, 7.162, 10.76], [6.63, 6.561, 7.251], [2.725, 1.775, 7.143], [2.504, 6.864, 6.849], [7.392, 6.573, 8.696], [2.689, 0.906, 13.235], [10.131, 1.15, 11.088], [6.479, 0.472, 14.405], [6.426, 0.661, 8.823], [5.548, 0.651, 10.2], [8.452, 1.928, 16.202], [10.016, 9.482, 6.813], [9.395, 3.806, 5.748], [9.353, 3.397, 10.239], [7.445, 3.228, 16.31], [9.006, 7.588, 10.364], [0.58, 0.2, 6.63], [6.533, 0.449, 12.745], [1.262, 1.297, 7.632], [8.175, 3.65, 8.061], [7.003, 2.709, 5.822], [6.718, 3.212, 10.253], [6.226, 3.908, 12.795], [0.353, 3.848, 6.472], [1.536, 0.612, 9.061], [5.041, 6.431, 7.54], [4.514, 9.433, 11.821], [3.737, 4.37, 6.702], [1.373, 6.36, 15.307], [5.783, 1.675, 6.131], [3.136, 2.977, 6.137], [7.926, 0.895, 15.031], [4.432, 2.27, 5.404], [3.061, 10.223, 14.256], [7.929, 3.869, 6.475], [3.416, 5.713, 10.475], [0.938, 0.322, 10.629], [6.676, 9.743, 8.089], [6.801, 7.912, 6.346], [5.627, 1.62, 7.766], [6.175, 0.134, 5.69], [2.877, 6.842, 15.883], [0.434, 5.36, 7.089], [0.163, 8.031, 6.396], [10.127, 8.42, 9.565], [0.512, 9.237, 10.619], [4.085, 1.427, 12.367], [4.665, 4.647, 10.67], [0.928, 6.899, 7.302], [2.892, 5.455, 8.88], [7.207, 5.324, 6.364], [5.223, 0.379, 11.799], [10.455, 2.761, 11.302], [2.034, 5.672, 11.235], [1.499, 4.715, 15.602], [1.488, 2.584, 16.156], [1.565, 0.101, 21.583], [10.309, 8.206, 23.593], [6.858, 6.6, 19.902], [3.115, 7.808, 18.194], [3.312, 1.517, 22.066], [2.067, 0.938, 17.255], [9.015, 8.923, 18.385], [6.814, 0.147, 23.538], [10.362, 0.827, 19.753], [10.31, 6.766, 22.069], [6.896, 4.093, 19.342], [3.547, 3.088, 15.903], [8.588, 5.096, 19.531], [5.061, 7.88, 21.779], [6.624, 9.397, 19.197], [1.746, 0.251, 19.181], [5.814, 9.613, 14.961], [5.062, 9.354, 23.168], [8.573, 5.352, 21.584], [3.312, 0.148, 23.539], [8.558, 7.878, 21.782], [3.428, 4.878, 16.807], [3.3, 1.323, 19.968], [5.401, 1.631, 14.837], [6.808, 8.206, 23.596], [5.061, 2.632, 21.776], [6.813, 5.396, 23.538], [5.062, 4.103, 23.167], [1.336, 4.873, 19.485], [5.09, 1.0, 17.706], [10.314, 5.397, 23.543], [3.312, 5.398, 23.541], [3.312, 8.208, 23.594], [8.573, 0.1, 21.584], [1.564, 5.35, 21.584], [10.314, 0.146, 23.541], [4.892, 3.622, 14.299], [1.923, 3.684, 17.972], [8.562, 2.629, 21.781], [3.487, 9.312, 19.462], [1.292, 8.895, 18.355], [3.345, 6.36, 19.967], [1.561, 7.879, 21.783], [10.008, 2.314, 16.068], [10.369, 7.472, 17.999], [3.31, 6.768, 22.068], [6.809, 6.767, 22.069], [1.562, 9.353, 23.168], [8.176, 1.223, 17.678], [8.683, 6.194, 17.871], [0.16, 7.122, 16.061], [5.066, 0.104, 21.583], [10.314, 2.956, 23.59], [8.562, 9.352, 23.168], [6.81, 2.958, 23.592], [1.565, 2.629, 21.779], [1.564, 4.102, 23.168], [8.438, 0.14, 19.329], [3.314, 2.957, 23.593], [6.782, 7.338, 16.121], [5.191, 5.435, 19.487], [6.811, 1.519, 22.068], [1.685, 6.249, 18.052], [10.136, 3.901, 19.511], [8.565, 4.102, 23.168], [5.036, 0.103, 19.49], [6.769, 1.332, 19.954], [5.044, 7.622, 15.337], [10.313, 1.516, 22.067], [5.063, 5.353, 21.582], [4.74, 6.552, 17.842], [7.145, 7.79, 18.048], [6.279, 2.652, 17.989], [1.942, 8.15, 12.412], [0.636, 4.893, 9.615], [10.356, 6.492, 19.9], [3.985, 0.354, 16.034], [8.002, 5.418, 15.77], [4.112, 8.873, 16.782], [4.57, 3.988, 18.29], [4.969, 5.281, 15.445], [1.225, 6.476, 13.724], [1.878, 2.0, 14.114], [3.473, 4.115, 13.189], [3.549, 2.52, 10.313], [5.12, 7.351, 13.285], [1.535, 4.522, 12.952]]}, "structure_after_r2SCAN": {"cell_angstrom": [10.5, 10.5, 29.0], "elements": "O O O O O Si Si O Si Si Si Si O O O O O O Si O O O Si O Si Si O Si Si O O O O O O Si O O O O Si O O O O Si Si Si O O O Si Si Si O O O O O O O Si O O O Si O O Si Si O O Hf O O O Hf Hf O O O O Hf O O Hf O O Hf O Hf O O O Hf O O O O O Hf Hf O O O O O O O Hf O O O O O O O Hf Hf Hf Hf O O O O O Hf O O Hf Hf O O Hf Hf O O Hf Hf O Hf Hf O O In In Na Na O In Na O O O O O O Na O In", "tags": "0001110111010010110000111011001110100011000101001010110000100111100011111221121121211121112222111222211222222112111211222111222222121121121112211111111111111111", "positions_angstrom": [[0.65, 7.372, 8.857], [7.923, 1.244, 9.086], [8.606, 9.774, 6.073], [1.433, 2.954, 10.75], [2.1, 0.25, 11.768], [7.548, 6.975, 10.256], [7.054, 9.508, 6.516], [7.318, 5.628, 11.09], [8.077, 2.837, 9.437], [6.266, 4.393, 11.222], [3.577, 5.791, 7.448], [5.127, 7.907, 11.675], [9.646, 9.429, 8.381], [1.666, 3.479, 5.521], [6.522, 8.061, 10.836], [0.365, 2.667, 7.619], [10.287, 3.535, 12.705], [4.058, 7.236, 10.633], [6.63, 6.561, 7.251], [2.725, 1.775, 7.143], [2.504, 6.864, 6.849], [7.392, 6.573, 8.696], [2.799, 0.818, 13.146], [10.187, 1.11, 11.162], [6.695, 0.306, 14.227], [6.426, 0.661, 8.823], [5.528, 0.648, 10.16], [8.677, 1.749, 15.963], [10.016, 9.482, 6.813], [9.395, 3.806, 5.748], [9.353, 3.334, 10.256], [7.676, 3.042, 16.068], [9.037, 7.596, 10.365], [0.58, 0.2, 6.63], [6.704, 0.371, 12.566], [1.262, 1.297, 7.632], [8.175, 3.65, 8.061], [7.003, 2.709, 5.822], [6.696, 3.243, 10.155], [6.39, 3.81, 12.685], [0.353, 3.848, 6.472], [1.536, 0.612, 9.061], [5.041, 6.431, 7.54], [4.569, 9.41, 11.799], [3.737, 4.37, 6.702], [1.613, 6.276, 15.129], [5.783, 1.675, 6.131], [3.136, 2.977, 6.137], [8.17, 0.706, 14.793], [4.432, 2.27, 5.404], [3.156, 10.117, 14.142], [7.929, 3.869, 6.475], [3.452, 5.744, 10.439], [0.981, 0.315, 10.619], [6.676, 9.743, 8.089], [6.801, 7.912, 6.346], [5.627, 1.62, 7.766], [6.175, 0.134, 5.69], [3.125, 6.725, 15.689], [0.434, 5.36, 7.089], [0.163, 8.031, 6.396], [10.147, 8.432, 9.566], [0.543, 9.233, 10.616], [4.225, 1.38, 12.379], [4.756, 4.752, 10.635], [0.928, 6.899, 7.302], [2.892, 5.455, 8.88], [7.207, 5.324, 6.364], [5.319, 0.327, 11.75], [10.457, 2.731, 11.334], [2.09, 5.626, 11.207], [1.714, 4.618, 15.391], [1.678, 2.426, 16.021], [1.84, -0.124, 21.322], [10.584, 7.981, 23.332], [7.134, 6.404, 19.642], [3.366, 7.631, 17.991], [3.587, 1.293, 21.806], [2.272, 0.763, 17.057], [9.261, 8.751, 18.139], [7.088, -0.077, 23.277], [10.616, 0.639, 19.522], [10.585, 6.541, 21.809], [7.162, 3.912, 19.059], [3.721, 2.909, 15.694], [8.856, 4.901, 19.26], [5.336, 7.656, 21.519], [6.88, 9.196, 18.926], [2.0, 0.048, 18.99], [6.034, 9.418, 14.696], [5.336, 9.129, 22.907], [8.847, 5.127, 21.323], [3.586, -0.076, 23.279], [8.833, 7.653, 21.521], [3.652, 4.723, 16.593], [3.569, 1.128, 19.714], [5.628, 1.45, 14.712], [7.082, 7.982, 23.335], [5.336, 2.407, 21.515], [7.088, 5.172, 23.278], [5.337, 3.879, 22.906], [1.592, 4.708, 19.249], [5.331, 0.824, 17.482], [10.589, 5.172, 23.282], [3.587, 5.174, 23.28], [3.587, 7.983, 23.333], [8.848, -0.124, 21.323], [1.839, 5.126, 21.323], [10.589, -0.079, 23.28], [5.011, 3.425, 14.1], [2.174, 3.515, 17.747], [8.837, 2.404, 21.52], [3.745, 9.11, 19.265], [1.551, 8.712, 18.159], [3.603, 6.156, 19.704], [1.836, 7.654, 21.522], [10.221, 2.161, 15.845], [10.617, 7.32, 17.788], [3.585, 6.544, 21.808], [7.084, 6.543, 21.809], [1.837, 9.129, 22.908], [8.426, 1.02, 17.421], [8.956, 6.008, 17.599], [0.421, 7.068, 15.868], [5.341, -0.12, 21.322], [10.588, 2.732, 23.33], [8.837, 9.128, 22.908], [7.085, 2.733, 23.332], [1.839, 2.404, 21.519], [1.839, 3.878, 22.908], [8.692, -0.045, 19.08], [3.589, 2.732, 23.332], [7.029, 7.13, 15.842], [5.466, 5.252, 19.228], [7.086, 1.294, 21.807], [1.939, 6.068, 17.8], [10.403, 3.718, 19.234], [8.84, 3.878, 22.907], [5.3, -0.105, 19.241], [7.03, 1.132, 19.695], [5.266, 7.461, 15.151], [10.588, 1.291, 21.806], [5.338, 5.129, 21.321], [5.01, 6.392, 17.594], [7.406, 7.588, 17.773], [6.506, 2.472, 17.73], [2.014, 8.149, 12.314], [0.634, 4.895, 9.654], [10.617, 6.296, 19.654], [4.175, 0.201, 15.869], [8.236, 5.215, 15.456], [4.387, 8.73, 16.605], [4.813, 3.816, 18.046], [5.148, 5.09, 15.212], [1.418, 6.424, 13.566], [1.963, 1.921, 13.96], [3.603, 3.963, 12.982], [3.605, 2.63, 10.508], [5.182, 7.202, 13.103], [1.65, 4.414, 12.9]]}, "run_times": ["melt and quench of 2 cells with the learned potential PET-MAD, 64 runs (160 atoms): 1,886 to 6,805 s each on 4 vCPUs (AMD EPYC, Intel Xeon).", "r²SCAN relaxation, 128 runs (160 atoms): 115 to 591 s each on 16 vCPUs (AMD EPYC, Intel Xeon).", "HSE06 single point, 4 runs (160 atoms): 429 to 851 s each on 16 vCPUs (AMD EPYC, Intel Xeon)."]}